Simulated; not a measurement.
{"formula": "AcInTe2", "space_group": "R-3m", "property": "relaxed structure and formation energy", "method": {"name": "r²SCAN+rVV10", "program": "dft", "known_error": "On compounds with a large volume per atom in our tests, it missed measured formation enthalpies by 0.06 eV per atom and volumes by 1.7% on average."}, "notes": ["A learned potential took the relaxation's first steps, and DFT finished it. No distortion of lower symmetry was looked for, except any that an order of spins or orbitals brings, so the crystal may be unstable against one.", "The values with spin–orbit coupling rest on a further run, with no atom moved. All the others leave it out.", "The hull is built from a list of measured and predicted phases of these elements, in the same method. Most of those were relaxed by a learned potential and then loosely by DFT, which in a few left the potential's cell as it was.", "The formation energy is relative to fcc In, fcc Ac and trigonal Te.", "Actinium has no stable isotope, so this crystal is radioactive.", "Without spin–orbit coupling, a narrow gap in r²SCAN+rVV10 of a compound of Sb, Te, Hg or Tl can be too wide as well as too narrow."], "structure": {"cell": {"a": 4.747, "c": 24.023}, "sites": [["In", "3a", 0, 0, 0], ["Ac", "3b", 0, 0, 0.5], ["Te", "6c", 0, 0, 0.2457]], "relaxed_in": "r²SCAN+rVV10", "before_relaxation": {"source": "a calculated one from the Alexandria database", "space_group": "R-3m", "cell": {"a": 4.781, "c": 24.347}, "sites": [["In", "3a", 0, 0, 0], ["Ac", "3b", 0, 0, 0.5], ["Te", "6c", 0, 0, 0.2444]]}}, "values": {"formation_energy_eV_per_atom": -1.216, "energy_above_hull_meV_per_atom": 95, "cohesive_energy_eV_per_atom": 4.09, "band_gap_eV": 0.78, "gap_is_direct": false, "least_direct_gap_eV": 1.48, "density_g_per_cm3": 6.34, "volume_Å3_per_atom": 39.07, "magnetic_order": "none", "formation_energy_with_spin_orbit_eV_per_atom": -1.207, "band_gap_with_spin_orbit_eV": 0.74, "least_direct_gap_with_spin_orbit_eV": 1.4, "dimensions_of_bonding": 3, "is_polar": false, "nearest_neighbours_Å": {"Ac–Te": 3.33, "In–Te": 3.46}, "neighbours": {"In": "6 Te at 3.46 Å [InTe₆ octahedron, angles 87 to 93°]", "Ac": "6 Te at 3.33 Å [AcTe₆ octahedron]", "Te": "3 Ac at 3.33 Å and 3 In at 3.46 Å"}, "lowest_mixture_of_other_formulas": [{"formula": "Ac2Te3", "space_group": "Pnma", "share_of_atoms": 0.625, "formation_energy_eV_per_atom": -1.921, "structure_is_by_analogy": true}, {"formula": "In4Te3", "space_group": "Pnnm", "share_of_atoms": 0.292, "formation_energy_eV_per_atom": -0.377, "structure_is_from": "the Materials Project"}, {"formula": "In", "share_of_atoms": 0.083}], "energy_above_that_mixture_meV_per_atom": 95}, "notes_on_the_results": {"notes": ["Through its 6 Te, In shares edges with 6 In and 6 Ac, and corners with 6 Ac. Through its 6 Te, Ac shares edges with 6 In and 6 Ac, and corners with 6 In.", "Another structure of this formula, one from the Materials Project in space group Fm-3m, lies 36 meV per atom above the crystal.", "No moments survive from a start with parallel spins.", "The band gap is indirect, from the zone-boundary point k = (0, 0, 1.5) to the zone-boundary point k = (0, 0.5, 1). The least direct gap lies at the zone-boundary point k = (0, 0, 1.5). Here k is in the reciprocal axes of the conventional cell."]}, "run_times": {"relaxation_and_ground_state": ["The learned potential PET-MAD, first guess at the structure, which DFT may not use (4 atoms): 12 s on 4 vCPUs (Intel Xeon).", "r²SCAN+rVV10 single point, 2 runs (4 atoms): 22 s (81 k-points) and 26 s (64 k-points, spin-polarised) on 4 vCPUs (Intel Xeon).", "r²SCAN+rVV10 relaxation, 2 runs (4 atoms): 82 s (256 k-points, 5 steps) and 1.8 min (64 k-points, 9 steps) on 4 vCPUs (Intel Xeon).", "r²SCAN+rVV10 single point with band energies, 2 runs (4 atoms, 196 k-points): 19 s (bands at 8 k-points) and 27 s (bands at 98 k-points) on 4 vCPUs (Intel Xeon).", "r²SCAN+rVV10+SOC single point with band energies (4 atoms, 81 k-points, bands at 10 k-points): 88 s on 4 vCPUs (Intel Xeon).", "Together these used 26 vCPU-minutes."]}}